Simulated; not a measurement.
{"formula": "LaPd4Sb2", "space_group": "P4_2/mnm", "property": "orbital make-up of the electronic states", "method": {"name": "r²SCAN, with Löwdin's projections of the states", "program": "our DFT code", "known_error": "In our tests on 61 crystals, our DFT code and VASP agreed within 0.05 eV on a centre and 1 point on a share nine times in ten, but another choice of orbitals often changes a share by 10 to 60% of itself, and typically moves a centre by 0.1 eV, or by 0.3 for an early metal's d and 0.7 for a metal's p."}, "notes": ["Our DFT code projects the states on free atoms' orbitals, made orthogonal by Löwdin's method, and our own script averages over energy, so counts and shares are approximate.", "A shell's centre is the mean energy of the middle 80% of its filled states, over all its element's atoms, and its marks are the means around their 10% and 90% points. Its count includes its share of the bonds, so a formally empty shell has one too.", "Energies are from the Fermi level, and states are counted down to −12 eV, or −17 for La 5d, Sb 5s and Sb 5p. A shell may have gaps between its marks, so its centre is a mean and needn't be a level. Weight in a distant band can pull a mark far out, and the centre too.", "Densities of states are of both spins, and are converged to about 5%, except beside narrow peaks and in dips. Those at the Fermi level are averaged over about 0.1 eV, so beside a steep edge they take in its tail.", "The rest of the states lies in shells that aren't named, such as most elements' outer s, or in no orbital, as between the atoms. Most metals' empty p shells aren't projected on, so their neighbours' counts and shares take in part of that weight.", "The d shell of La is wide enough to take in part of the neighbours' states, so its weight in the filled states and at the Fermi level can be too high.", "The f shell of La is empty in the free atom, so its count is mixed in from other states, and its weight in the filled states and at the Fermi level depends much on the projection.", "These states are calculated without spin–orbit coupling, which would split Sb 5p."], "structure": {"cell": {"a": 8.042, "c": 4.325}, "sites": [["La", "2a", 0, 0, 0], ["Pd", "8i", 0.1476, 0.5948, 0], ["Sb", "4f", 0.2817, 0.2817, 0]], "relaxed_in": "r²SCAN", "starting_structure": "a calculated one from the Alexandria database"}, "values": {"filled_shells": {"La 5d": {"electrons_per_atom": 2.2, "centre_eV": -2.67, "lower_mark_eV": null, "upper_mark_eV": -0.5}, "La 4f": {"electrons_per_atom": 0.2, "centre_eV": -1.84, "lower_mark_eV": -5.2, "upper_mark_eV": -0.3}, "Pd 4d": {"electrons_per_atom": 9.4, "centre_eV": -2.95, "lower_mark_eV": -4.7, "upper_mark_eV": -1.3}, "Sb 5s": {"electrons_per_atom": 1.5, "centre_eV": -10.04, "lower_mark_eV": -10.7, "upper_mark_eV": -4.7}, "Sb 5p": {"electrons_per_atom": 3.4, "centre_eV": -3.57, "lower_mark_eV": -5.6, "upper_mark_eV": -0.6}}, "states_at_the_fermi_level_per_eV_per_atom": 0.51, "mean_states_per_eV_per_atom_in_ranges_from_the_fermi_level": {"−1.5 to 0 eV": 0.69, "−0.3 to 0 eV": 0.47, "0 to 0.3 eV": 0.66, "0 to 1.5 eV": 0.38}, "shares_at_the_fermi_level_percent": {"Pd 4d": 43, "Sb 5p": 31, "La 5d": 15, "La 4f": 3, "Sb 5s": 2, "the rest": 6}, "states_at_the_fermi_level_per_eV_per_atom_of_its_element": {"La 5d": 0.54, "La 4f": 0.096, "Pd 4d": 0.38, "Sb 5s": 0.035, "Sb 5p": 0.55}}, "ground_state": {"method": "r²SCAN", "program": "our DFT code", "energy_above_hull_meV_per_atom": 24, "magnetic_order": "none"}, "notes_on_the_results": {"notes": ["Part of La 5d lies far down, among the s bands, which pull its lower mark down to −7.9 eV, so that isn't given as a value.", "Within 1.5 eV of the Fermi level the density of states, per eV and atom and averaged over about 0.1 eV, is highest (1.01) at the lower end of that range. Within 1.5 eV of the Fermi level it is lowest (0.20) at +0.75 eV."]}, "run_times": {"this_property": ["Our DFT code, r²SCAN single point with density of states (14 atoms, 200 k-points, 960-point k-mesh for the density of states): 32 s on 16 vCPUs (AMD EPYC)."]}}